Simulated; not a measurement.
{"material": "amorphous Sc₀.₈La₀.₂O₁.₀₉N₀.₂₇ on GaN", "family": "amorphous insulators on GaN and silicon carbide", "design": {"channel": "GaN", "host": "Sc", "guest": "La", "share": 0.2, "nitrogen": 0.2}, "what": "band alignment of amorphous Sc₀.₈La₀.₂O₁.₀₉N₀.₂₇ on GaN(0001)", "method": "The line-up is the mean of 10 stacks in r²SCAN, and the insulator's edges are the median of 6 vibrating cells in dielectric-dependent PBE0. All were quenched with the learned potential PET-MAD. The channel's edges are HSE06's, with spin–orbit coupling. The code is our DFT code, but for the channel's lattice and spin–orbit shift and the permittivity, which are VASP's. The interfaces are abrupt, with no interlayer. A stack has a gap if r²SCAN gives it over 0.3 eV at its one k-point. The others are averaged in, and the barriers are unsound if they are the majority. The optical permittivity is from r²SCAN in VASP.", "check_against_measurements": {"summary": "Barriers for holes were compared with 18 photoemission values from three groups, mostly of simple oxides on GaN. A change of insulator within one group's values was 0.63 eV off, against 1.03 eV for predicting no change, but among the metal oxides alone it was hardly better than predicting no change. Barriers for electrons failed the same check (1.6 eV off, no better than no change), and oxynitrides, the interface's own dipole and the other properties are unchecked.", "properties": {"barrier for holes": {"bar": "missed, with an error in a change of 0.63 eV, where 0.5 was allowed and predicting no change gives 1.03", "least_change_taken_as_resolved": "0.65 eV"}}, "failed": {"barrier for electrons": "an error in a change of 1.63 eV, against a bar of 0.50 and 1.60 for predicting no change"}}, "known_limit": "Against 12 measured cases on GaN and SiC, ten of this method's conduction edges were within about 0.8 eV, as often high as low. MgO's was about 3 eV too low, and that of an oxide of Al and Ti 1.5 eV too high. So a change in the barrier for electrons between insulators was no better than predicting none.", "caveats": ["By our own rule, a cell is partly crystallised if its cations' strongest Bragg peak is over half a perfect crystal's. Glassy ones have 0.15 to 0.4 of it, and some lie between.", "The hybrid's gaps of these glasses can miss those of real films by about 2 eV either way. Silica's is 9.9 eV against a measured 8.9 (Afanas'ev and Stesmans, 2000), and MgO's barriers on GaN are 2.3 eV for holes and 0.1 for electrons, against a measured 1.2 and 2.8 (Supardan and colleagues, 2019)."], "percent_of_stacks_with_a_gap": 100.0, "channel_gap_ev": 3.154, "values": {"electron_barrier_ev": 1.27, "hole_barrier_ev": -0.238, "insulator_gap_ev": 4.186}, "standard_errors_of_sampling": {"electron_barrier_ev": 0.113, "hole_barrier_ev": 0.1, "insulator_gap_ev": 0.11}, "partly_crystallised_but_counted_with_the_rest": {"stacks": "0 of 10", "cells_of_the_glass": "0 of 6"}, "definitions": "The barrier for holes is the channel's valence edge less the insulator's, and that for electrons is the insulator's conduction edge less the channel's. By our own rule, the glass's valence edge passes over one filled level for every 20 anions, which in oxides usually puts it 0.2 to 0.7 eV under the highest, and with nitrogen can put it further. Its conduction edge passes over up to as many empty levels that are spread over fewer than ten atoms.", "run_times": ["r²SCAN and HSE06 on the channel's crystal in our DFT code (4 atoms): 11 s on 16 vCPUs (Intel Xeon).", "melt, quench and vibrations of the glass with PET-MAD, 6 runs (104 atoms): 1,725 to 2,470 s each on 4 vCPUs (AMD EPYC).", "r²SCAN relaxation of the glass in our DFT code, 6 runs (104 atoms): 177 to 760 s each on 16 vCPUs (Intel Xeon).", "levels of the glass in our DFT code, once with HSE06 and twice with dielectric-dependent PBE0, 6 runs (104 atoms): 423 to 612 s each on 16 vCPUs (Intel Xeon).", "melt and quench of the insulator on the channel with PET-MAD, 10 runs (285 atoms): 744 to 4,733 s each on 16 vCPUs (AMD EPYC, Intel Xeon).", "r²SCAN relaxation of the stack in our DFT code, 10 runs (375 atoms): 665 to 1,162 s each on 16 vCPUs (Intel Xeon)."]}